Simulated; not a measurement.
{"material": "amorphous SiO₂/largely crystalline HfO₂ with an oxide layer of 75% Sc and 25% In", "family": "dipole layers between amorphous silica and largely crystalline hafnia", "design": {"dopant": "Sc", "codopant": "In", "share": 25}, "added_cations_1e14_per_cm2": {"In": 1.81, "Sc": 5.44}, "method": "Learned potentials made this structure. NEP89 quenched the two films, and PET-MAD relaxed them, and then, with every mass set to 25 u, melted the middle of the stack at 5000 K, held it at 3200 K for 4.5 ps, cooled it to 1400 K in 9 ps and then to 100 K, and relaxed it. r²SCAN at 500 eV (PAW, Γ point, dipole correction) then relaxed it for up to 12 steps, towards 0.12 eV/Å. Atoms tagged 0 stayed where the potentials put them, and those tagged 2 moved as one body. The undoped stacks' and crystalline oxides' values were calculated beforehand in the DFT code, with the same PAW files. A threshold shift is the vacuum step of a blank, which is the same stack with a layer of HfO₂, less this stack's.", "check_against_measurements": "This method missed its check: for six elements, differences between mean shifts were 0.32 V off, where 0.25 was allowed and predicting no change gives 0.44. That supports a large change's direction, and not its size. The other quantities are unchecked. No measured shift was compared for In. Measured with Sc alone, in other stacks: −0.05 V for a whole film of its oxide, with fixed charge taken out (Adachi et al., ECS Transactions 11(4), 157, 2007).", "limits": "There is no silicon channel, gate metal or fixed charge, and the layer was put at the interface by hand. The potentials have no explicit long-range electrostatics. PET-MAD's energies favour large dipoles more than r²SCAN's do, so it probably exaggerates differences between layers. The slab's free faces can set its gap. The melt's height is fixed by an assumed volume for each oxide, which the added thickness mostly repeats.", "note": "This is one small glass. Its step scatters from glass to glass by 0.6 to 1.2 V, depending on the layer, so only the mean of many is a prediction. A state's shares are as the DFT code divides it among the atoms, and another division would give other shares.", "zero_of_the_shifts": "The blank only adds HfO₂ to HfO₂, which should shift nothing, yet its vacuum step lies 0.26 ± 0.05 V from that of the stack with no layer, for an unknown cause. So the zero of these shifts is unsure by about that much, and those from the blank were mostly more negative than the measured ones. This layer's mean shift is negative from the blank and positive from the stack with no layer, so the calculation doesn't show which way it moves a threshold.", "threshold_shift_of_all_cells_V": {"mean": -0.006, "standard_error": 0.071, "cells": 124, "mean_from_the_stack_with_no_layer": 0.261}, "r2SCAN": {"vacuum_step_hafnia_less_silica_eV": -1.478, "slab_gap_eV": 3.781, "highest_filled_state_shares": {"O": 0.93, "Si": 0.0, "Hf": 0.02, "In": 0.01, "Sc": 0.04}, "lowest_empty_state_shares": {"O": 0.4, "Si": 0.0, "Hf": 0.6, "In": 0.0, "Sc": 0.0}, "threshold_shift_V": -0.111, "largest_force_left_eV_per_angstrom": 0.69, "dopants": {"In": {"effective_coordination_number": 4.08, "oxygen_bond_angstrom": 2.099, "share_of_its_oxygens_on_Si": 0.57, "share_of_its_oxygens_on_Hf": 0.14}, "Sc": {"effective_coordination_number": 4.28, "oxygen_bond_angstrom": 2.034, "share_of_its_oxygens_on_Si": 0.46, "share_of_its_oxygens_on_Hf": 0.5}}, "Si_O_Si_bridges": 42, "oxygens_on_one_Si": 12, "O_O_bonds": 0}, "structure_from_the_learned_potentials": {"cell_angstrom": [10.5, 10.5, 29.0], "elements": "O Si O O Si O O O O O O O Si Si O O Si Si O O Si O O O O O O Si Si O Si Si O Si Si Si O Si O O O Si Si O O O O O Si Si O O Si Si O O O O O O Si O O O O Si O O O O Si O O O O Hf O O Hf O O O O O O O Hf O O O O O O Hf O O O O Hf O O O Hf Hf O O Hf Hf O O O O O O O O Hf O Hf O Hf Hf O Hf O Hf O Hf O Hf Hf O Hf O O Hf O Hf Hf O O Hf O Hf O O In O O Sc O O Sc O O In O O Sc Sc O Sc O Sc", "tags": "11101010001001110000010010011111101100010101111100010010000101001011001012222211221111222121212211221211112221111112122212222121211121212221121111111111111111111111", "positions_angstrom": [[0.323, 8.216, 12.268], [1.828, 7.67, 11.869], [0.126, 1.384, 10.603], [10.174, 3.996, 5.305], [9.093, 1.097, 11.084], [6.128, 1.006, 5.783], [2.483, 2.496, 9.782], [4.032, 7.667, 8.406], [0.287, 7.834, 7.621], [8.171, 8.088, 7.971], [2.408, 0.684, 11.759], [9.475, 1.37, 5.696], [5.433, 10.312, 6.678], [3.908, 3.161, 9.318], [9.809, 8.458, 9.933], [8.954, 10.106, 11.724], [9.619, 8.668, 8.371], [2.504, 10.096, 6.939], [2.319, 4.42, 5.684], [2.261, 8.677, 6.137], [0.765, 8.012, 6.077], [6.843, 7.149, 9.967], [1.303, 0.606, 6.566], [10.314, 9.224, 5.466], [8.363, 7.482, 11.989], [5.412, 8.695, 6.36], [7.575, 3.194, 5.607], [5.396, 4.208, 11.668], [3.583, 10.065, 12.039], [4.417, 4.28, 10.403], [6.709, 7.132, 11.565], [0.397, 4.962, 15.49], [10.245, 4.306, 9.924], [4.936, 7.294, 7.102], [7.873, 3.347, 12.718], [1.628, 1.942, 11.064], [6.409, 2.52, 7.91], [6.594, 1.3, 8.971], [6.242, 6.45, 7.55], [1.427, 3.206, 12.108], [8.523, 5.543, 8.529], [9.472, 8.616, 11.481], [10.264, 0.127, 6.35], [7.902, 1.19, 9.908], [9.756, 3.907, 16.104], [4.607, 0.08, 13.165], [6.871, 6.562, 14.332], [4.566, 3.78, 13.023], [9.132, 2.937, 6.014], [0.816, 5.0, 5.938], [6.099, 10.469, 8.16], [2.161, 7.868, 10.292], [6.217, 2.586, 6.284], [9.75, 4.507, 8.403], [5.361, 8.025, 16.002], [9.269, 3.171, 7.618], [0.504, 5.069, 7.536], [4.152, 6.164, 6.226], [0.719, 6.55, 5.373], [4.113, 9.538, 10.565], [3.755, 4.588, 6.456], [7.256, 3.282, 14.24], [2.544, 9.824, 8.531], [3.454, 4.271, 8.02], [2.905, 8.632, 12.687], [7.463, 6.754, 8.542], [8.722, 4.687, 12.484], [10.401, 5.705, 14.153], [3.888, 0.28, 6.536], [4.923, 3.544, 5.958], [3.275, 8.697, 9.44], [9.679, 10.195, 7.813], [0.994, 2.825, 18.556], [2.705, 2.416, 21.675], [10.48, 2.408, 21.869], [4.11, 7.657, 22.165], [2.738, 0.659, 23.626], [7.989, 0.66, 23.626], [10.128, 4.285, 18.214], [3.538, 4.173, 19.898], [10.473, 5.904, 21.874], [7.983, 4.158, 23.64], [8.956, 2.563, 18.101], [8.992, 4.186, 20.014], [6.384, 4.081, 19.685], [8.814, 2.079, 12.332], [9.356, 4.154, 22.165], [2.733, 4.156, 23.635], [0.299, 0.653, 23.684], [4.027, 6.236, 14.102], [2.697, 5.902, 21.678], [3.813, 5.938, 17.899], [7.947, 5.902, 21.679], [7.517, 5.854, 19.539], [7.956, 2.418, 21.679], [10.48, 9.402, 21.866], [6.641, 7.753, 19.4], [1.635, 7.946, 18.876], [1.447, 2.407, 23.257], [7.986, 7.655, 23.63], [8.987, 8.424, 15.009], [5.545, 7.662, 23.695], [5.206, 7.516, 17.831], [8.316, 9.838, 16.124], [6.546, 2.384, 17.681], [1.753, 4.173, 15.14], [4.109, 4.158, 22.164], [6.698, 2.41, 23.262], [5.226, 9.407, 21.873], [4.224, 9.361, 18.16], [3.93, 0.663, 20.065], [6.922, 9.758, 17.614], [9.19, 7.668, 20.022], [5.015, 3.729, 16.007], [9.17, 0.647, 19.954], [0.295, 7.656, 23.69], [5.056, 4.102, 17.952], [5.549, 0.658, 23.687], [9.361, 7.653, 22.162], [5.542, 4.158, 23.694], [7.877, 9.436, 19.47], [4.115, 0.66, 22.161], [2.734, 7.655, 23.632], [6.693, 5.908, 23.265], [5.23, 2.411, 21.872], [7.584, 2.42, 19.578], [5.223, 5.91, 21.878], [2.844, 9.409, 19.576], [2.704, 9.406, 21.676], [2.662, 6.038, 19.546], [10.317, 7.354, 18.304], [9.584, 0.861, 16.373], [1.446, 9.403, 23.257], [1.567, 0.398, 19.103], [7.956, 9.406, 21.678], [2.633, 2.241, 19.545], [0.292, 4.154, 23.691], [9.366, 0.655, 22.16], [6.696, 9.407, 23.259], [6.614, 0.623, 19.695], [7.288, 0.789, 15.158], [1.442, 5.902, 23.261], [9.441, 9.209, 17.937], [5.261, 0.661, 17.984], [5.866, 8.224, 12.305], [3.958, 2.318, 18.111], [2.726, 4.734, 13.478], [0.759, 5.595, 19.306], [0.514, 5.963, 16.791], [8.746, 6.809, 13.994], [8.845, 5.94, 18.071], [3.895, 7.601, 20.083], [5.443, 1.405, 14.553], [6.312, 5.753, 17.806], [6.102, 5.651, 11.886], [5.696, 4.986, 14.646], [5.025, 1.906, 9.608], [4.748, 0.671, 16.086], [0.092, 4.696, 11.771], [8.24, 2.416, 16.112], [6.637, 3.17, 11.648], [10.329, 0.977, 18.295], [1.744, 6.06, 12.111], [4.978, 7.933, 14.086]]}, "structure_after_r2SCAN": {"cell_angstrom": [10.5, 10.5, 29.0], "elements": "O Si O O Si O O O O O O O Si Si O O Si Si O O Si O O O O O O Si Si O Si Si O Si Si Si O Si O O O Si Si O O O O O Si Si O O Si Si O O O O O O Si O O O O Si O O O O Si O O O O Hf O O Hf O O O O O O O Hf O O O O O O Hf O O O O Hf O O O Hf Hf O O Hf Hf O O O O O O O O Hf O Hf O Hf Hf O Hf O Hf O Hf O Hf Hf O Hf O O Hf O Hf Hf O O Hf O Hf O O In O O Sc O O Sc O O In O O Sc Sc O Sc O Sc", "tags": "11101010001001110000010010011111101100010101111100010010000101001011001012222211221111222121212211221211112221111112122212222121211121212221121111111111111111111111", "positions_angstrom": [[0.314, 8.034, 12.234], [1.818, 7.549, 11.789], [0.173, 1.269, 10.421], [10.174, 3.996, 5.305], [9.164, 1.01, 10.968], [6.128, 1.006, 5.783], [2.513, 2.427, 9.686], [4.032, 7.667, 8.406], [0.287, 7.834, 7.621], [8.171, 8.088, 7.971], [2.362, 0.53, 11.611], [9.475, 1.37, 5.696], [5.433, 10.312, 6.678], [3.926, 3.146, 9.293], [9.785, 8.438, 9.936], [9.03, 10.067, 11.728], [9.619, 8.668, 8.371], [2.504, 10.096, 6.939], [2.319, 4.42, 5.684], [2.261, 8.677, 6.137], [0.765, 8.012, 6.077], [6.806, 7.178, 9.967], [1.303, 0.606, 6.566], [10.314, 9.224, 5.466], [8.33, 7.424, 11.975], [5.412, 8.695, 6.36], [7.575, 3.194, 5.607], [5.465, 4.141, 11.607], [3.558, 9.984, 11.956], [4.429, 4.258, 10.381], [6.702, 7.076, 11.576], [0.568, 4.548, 15.285], [10.266, 4.235, 9.889], [4.936, 7.294, 7.102], [7.931, 3.271, 12.545], [1.649, 1.825, 10.928], [6.409, 2.52, 7.91], [6.594, 1.3, 8.971], [6.242, 6.45, 7.55], [1.494, 3.049, 12.024], [8.523, 5.543, 8.529], [9.462, 8.533, 11.499], [10.264, 0.127, 6.35], [7.926, 1.108, 9.861], [10.035, 3.342, 15.8], [4.556, 0.03, 13.053], [7.243, 5.847, 14.578], [4.665, 3.64, 12.934], [9.132, 2.937, 6.014], [0.816, 5.0, 5.938], [6.099, 10.469, 8.16], [2.115, 7.858, 10.232], [6.217, 2.586, 6.284], [9.75, 4.507, 8.403], [5.248, 7.39, 15.836], [9.269, 3.171, 7.618], [0.504, 5.069, 7.536], [4.152, 6.164, 6.226], [0.719, 6.55, 5.373], [4.162, 9.414, 10.54], [3.755, 4.588, 6.456], [7.434, 2.979, 14.055], [2.544, 9.824, 8.531], [3.454, 4.271, 8.02], [2.878, 8.535, 12.636], [7.463, 6.754, 8.542], [8.717, 4.656, 12.314], [10.604, 5.172, 13.863], [3.888, 0.28, 6.536], [4.923, 3.544, 5.958], [3.255, 8.672, 9.411], [9.679, 10.195, 7.813], [0.584, 2.126, 18.371], [2.384, 1.746, 21.354], [10.158, 1.737, 21.548], [3.788, 6.987, 21.844], [2.416, -0.011, 23.304], [7.668, -0.011, 23.305], [9.807, 3.621, 17.914], [3.265, 3.483, 19.573], [10.152, 5.234, 21.553], [7.662, 3.488, 23.319], [8.524, 1.956, 17.55], [8.687, 3.466, 19.671], [6.089, 3.494, 19.469], [8.99, 2.094, 12.148], [9.035, 3.484, 21.844], [2.412, 3.486, 23.314], [-0.022, -0.018, 23.363], [4.048, 6.063, 13.958], [2.376, 5.232, 21.356], [3.469, 5.272, 17.591], [7.626, 5.232, 21.358], [7.233, 5.219, 19.207], [7.635, 1.748, 21.358], [10.159, 8.732, 21.545], [6.342, 7.116, 19.054], [1.285, 7.26, 18.726], [1.126, 1.737, 22.936], [7.665, 6.985, 23.309], [8.998, 8.056, 14.733], [5.224, 6.992, 23.374], [4.86, 6.834, 17.622], [8.176, 9.341, 15.848], [5.978, 1.746, 17.715], [2.042, 3.95, 15.099], [3.788, 3.488, 21.843], [6.377, 1.74, 22.941], [4.905, 8.736, 21.552], [3.864, 8.674, 17.832], [3.625, 0.004, 19.731], [6.716, 9.268, 17.329], [8.846, 6.974, 19.702], [4.954, 3.069, 15.706], [8.855, 0.072, 19.618], [-0.026, 6.985, 23.368], [4.752, 3.363, 17.767], [5.228, -0.012, 23.366], [9.04, 6.983, 21.841], [5.221, 3.488, 23.372], [7.567, 8.821, 19.155], [3.794, -0.01, 21.84], [2.413, 6.985, 23.311], [6.372, 5.237, 22.944], [4.909, 1.741, 21.551], [7.282, 1.751, 19.254], [4.902, 5.24, 21.557], [2.524, 8.738, 19.269], [2.383, 8.735, 21.355], [2.341, 5.37, 19.234], [10.007, 6.753, 17.984], [9.647, 0.212, 15.984], [1.125, 8.732, 22.936], [1.266, -0.283, 18.774], [7.635, 8.735, 21.356], [2.3, 1.558, 19.211], [-0.029, 3.484, 23.37], [9.045, -0.016, 21.838], [6.375, 8.737, 22.938], [6.307, -0.084, 19.491], [7.231, 0.411, 14.95], [1.121, 5.232, 22.94], [9.182, 8.631, 17.666], [4.946, -0.02, 17.746], [5.863, 8.029, 12.519], [3.482, 1.644, 17.686], [2.794, 4.532, 13.303], [0.458, 4.887, 18.948], [0.32, 5.685, 16.436], [8.856, 6.327, 13.83], [8.569, 5.274, 17.72], [3.617, 6.924, 19.75], [5.348, 1.198, 14.591], [5.975, 5.061, 17.52], [6.163, 5.577, 11.852], [5.607, 4.758, 14.791], [5.04, 1.885, 9.603], [4.637, -0.056, 15.801], [0.159, 4.553, 11.736], [8.587, 1.865, 15.425], [6.714, 3.122, 11.467], [10.052, 0.344, 17.976], [1.824, 5.94, 11.969], [4.594, 7.934, 14.053]]}, "run_times": ["melt and quench of 2 cells with the learned potential PET-MAD, 64 runs (164 atoms): 2,433 to 5,319 s each on 4 vCPUs (AMD EPYC, Intel Xeon).", "r²SCAN relaxation, 126 runs (164 atoms): 102 to 1,076 s each on 16 vCPUs (AMD EPYC, Intel Xeon).", "HSE06 single point, 4 runs (164 atoms): 652 to 1,494 s each on 16 vCPUs (AMD EPYC, Intel Xeon)."]}